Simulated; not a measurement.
{"formula": "Ba3SrY8Cu4O20", "space_group": "Pm", "property": "magnetic ground state among collinear orders", "method": {"name": "r²SCAN", "program": "dft", "known_error": "On insulators without a U in our tests, it told rightly whether a magnet has a net moment or is an antiferromagnet in 124 of 135, missed measured ordered moments by 0.4 μB on average, and gave an order to 9 of 22 that really have none. Its competing phases and elements may have used any of our builds. Put on one zero, their energies agreed within 0.13 meV per atom in nine of ten, but about one magnetic run in fifty ended in another state."}, "notes": ["The moments are spins alone, and a site's is that within a sphere whose radius is about 0.4 of its atom's shortest bond.", "A label such as Cu1 counts that element's sites, in the structure's order."], "caution": "Some of these results are doubtful; see the notes after them.", "structure": {"cell": {"a": 7.142, "b": 5.646, "c": 12.116, "beta": 90.08}, "sites": [["Ba", "1a", 0, 0, 0], ["Ba", "1a", 0.364, 0, 0.5012], ["Ba", "1b", 0.5005, 0.5, 0.3114], ["Sr", "1b", 0.8535, 0.5, 0.8143], ["Y", "1a", 0.5371, 0, 0.832], ["Y", "1a", 0.5465, 0, 0.1175], ["Y", "1a", 0.8184, 0, 0.6199], ["Y", "1a", 0.828, 0, 0.3321], ["Y", "1b", 0.0347, 0.5, 0.481], ["Y", "1b", 0.0457, 0.5, 0.1927], ["Y", "1b", 0.3159, 0.5, 0.6952], ["Y", "1b", 0.3265, 0.5, 0.9791], ["Cu", "1a", 0.148, 0, 0.7465], ["Cu", "1a", 0.2148, 0, 0.2448], ["Cu", "1b", 0.6506, 0.5, 0.5688], ["Cu", "1b", 0.7155, 0.5, 0.0659], ["O", "1a", 0.5124, 0, 0.3057], ["O", "1a", 0.8528, 0, 0.8076], ["O", "1b", 0.0084, 0.5, 1.0005], ["O", "1b", 0.3503, 0.5, 0.5073], ["O", "2c", 0.0752, 0.2469, 0.6358], ["O", "2c", 0.0966, 0.2432, 0.3383], ["O", "2c", 0.2684, 0.242, 0.8387], ["O", "2c", 0.2857, 0.2454, 0.1329], ["O", "2c", 0.5821, 0.2582, 0.6814], ["O", "2c", 0.5981, 0.2584, 0.9724], ["O", "2c", 0.7663, 0.257, 0.474], ["O", "2c", 0.7864, 0.255, 0.178]], "relaxed_in": "r²SCAN", "starting_structure": "a calculated one from the Materials Project"}, "values": {"magnetic_order": "ferrimagnetic", "kind_of_order_is_decided_in_this_method": true, "net_moment_μB_per_formula_unit": 0.0, "site_moments_μB": {"Cu1": 0.63, "Cu2": -0.63, "Cu3": 0.63, "Cu4": -0.63, "O5": 0.09, "O6": -0.09, "O7": 0.09, "O8": -0.09, "O9": 0.09, "O10": -0.09, "O11": 0.09, "O12": -0.09}, "list_of_orders": [{"order": "the ground state's order (spins opposed in none of the Cu1–Cu3 pairs at 5.02 Å, none of the Cu2–Cu4 pairs at 5.04 Å, all of the Cu1–Cu4 pairs at 5.70 Å and none of the Cu1–Cu1 pairs at 7.14 Å)", "energy_meV_per_magnetic_atom": -7.7}, {"order": "spins opposed in none of the Cu1–Cu3 pairs at 5.02 Å, half of the Cu2–Cu4 pairs at 5.04 Å, all of the Cu1–Cu4 pairs at 5.70 Å and all of the Cu1–Cu1 pairs at 7.14 Å", "energy_meV_per_magnetic_atom": -6.8}, {"order": "spins opposed in all of the Cu1–Cu3 pairs at 5.02 Å, half of the Cu2–Cu4 pairs at 5.04 Å, none of the Cu1–Cu4 pairs at 5.70 Å and all of the Cu1–Cu1 pairs at 7.14 Å", "energy_meV_per_magnetic_atom": -6.8}, {"order": "parallel spins", "energy_meV_per_magnetic_atom": 0}]}, "ground_state": {"method": "r²SCAN", "program": "dft", "energy_above_hull_meV_per_atom": 11}, "notes_on_the_results": {"notes": ["By their coarse meshes of k-points, the list's energies can be several meV off.", "Its opposed Cu moments are equal, as in an antiferromagnet, and it counts as ferrimagnetic only because no symmetry relates their sites. Spins are parallel out to 5.65 Å, and opposed in all of the Cu1–Cu4 pairs at 5.70 Å and in all of the Cu2–Cu3 pairs at 5.75 Å.", "This is the lowest state found from 35 collinear starts. The list's distances and energies, per Cu, are from rougher runs with fewer k-points, on the structure relaxed from parallel spins. With the full k-points, and relaxed only where that promised a gain, this state lies 7.6 meV per Cu below parallel spins. Relaxing this order promised next to no gain, so its structure is the one to which the parallel start relaxed. The list leaves out further states, from −6.2 up.", "Without a U, the gap in r²SCAN of a compound with moments on an open d shell can be several times too narrow."]}}